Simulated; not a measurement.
{"series": "Responses to fields and strains: HfO2 with n Si on cation sites, in a cell of 32 formula units, as a (111) film at +2% strain", "what_changes": "the number n", "about": "These values are gathered from the members' own records, and the series may have further members that aren't given here. A pair of members is compared in the methods that have both. The methods disagree on it if two put it in opposite orders, each by more than any stated margin, and it's otherwise too close to tell if one is within that margin. Signs are counted likewise. A percentage is null where the mean size is within the margin. Agreement between methods doesn't show that they're right.", "quantities": [{"quantity": "the polar phase's static permittivity normal to the film", "methods_and_checks": ["DFT, for one domain at 0 K, from structures that the learned potential PET-MAD proposed. Each functional has its own relaxations. Against measurements, the static permittivity of stress-free cells in r²SCAN+rVV10 had errors of −31 to +145% (8 values) in HfO2 and its alloys and −11 to +27% (6 values) in ZrO2 and its alloys."], "members": [{"member": "n = 0 (Hf32O64)", "r²SCAN+rVV10": 21.5, "r²SCAN": 22.3, "PBEsol": 22.9, "LDA": 21.6}, {"member": "n = 2 (Hf30Si2O64)", "note": "In r²SCAN+rVV10 and PBEsol the polar cell lies 26 to 27% of the way from the pure phase to the monoclinic phase, so its piezoelectric constants can be far from an undistorted one's.", "r²SCAN+rVV10": 25.3, "PBEsol": 27.1, "LDA": 26.0}], "agreement": {"margin": 0.3, "all methods": {"on_each_member's_sign": {"agree": 2, "disagree": 0}, "on_each_pair's_order": {"agree": 1, "disagree": 0}}, "PBEsol against r²SCAN+rVV10": {"on_each_member's_sign": {"agree": 2, "disagree": 0}, "on_each_pair's_order": {"agree": 1, "disagree": 0}, "mean_difference": 1.6, "mean_absolute_difference_as_percent_of_the_mean_size": 6.8, "mean_absolute_difference_in_changes_between_members_as_percent_of_their_mean_size": 10.5}, "LDA against r²SCAN+rVV10": {"on_each_member's_sign": {"agree": 2, "disagree": 0}, "on_each_pair's_order": {"agree": 1, "disagree": 0}, "mean_difference": 0.4, "mean_absolute_difference_as_percent_of_the_mean_size": 1.7, "mean_absolute_difference_in_changes_between_members_as_percent_of_their_mean_size": 15.8}}}, {"quantity": "the polar phase's e33, in C/m²", "methods_and_checks": ["DFT, for one domain at 0 K, from structures that the learned potential PET-MAD proposed. Each functional has its own relaxations. Signs are for an axis along the polarisation, as counted from the fluorite structure. This quantity wasn't checked against measurements in HfO2 or ZrO2."], "members": [{"member": "n = 0 (Hf32O64)", "r²SCAN+rVV10": -1.41, "r²SCAN": -1.45, "PBEsol": -1.36, "LDA": -1.36}, {"member": "n = 2 (Hf30Si2O64)", "note": "In r²SCAN+rVV10 and PBEsol the polar cell lies 26 to 27% of the way from the pure phase to the monoclinic phase, so its piezoelectric constants can be far from an undistorted one's.", "r²SCAN+rVV10": -2.27, "PBEsol": -2.5, "LDA": -2.29}], "agreement": {"margin": 0.015, "all methods": {"on_each_member's_sign": {"agree": 2, "disagree": 0}, "on_each_pair's_order": {"agree": 1, "disagree": 0}}, "PBEsol against r²SCAN+rVV10": {"on_each_member's_sign": {"agree": 2, "disagree": 0}, "on_each_pair's_order": {"agree": 1, "disagree": 0}, "mean_difference": -0.09, "mean_absolute_difference_as_percent_of_the_mean_size": 7.6, "mean_absolute_difference_in_changes_between_members_as_percent_of_their_mean_size": 32.6}, "LDA against r²SCAN+rVV10": {"on_each_member's_sign": {"agree": 2, "disagree": 0}, "on_each_pair's_order": {"agree": 1, "disagree": 0}, "mean_difference": 0.015, "mean_absolute_difference_as_percent_of_the_mean_size": 1.9, "mean_absolute_difference_in_changes_between_members_as_percent_of_their_mean_size": 8.1}}}, {"quantity": "the polar phase's d33 with its plane clamped, in pm/V", "methods_and_checks": ["DFT, for one domain at 0 K, from structures that the learned potential PET-MAD proposed. Each functional has its own relaxations. Signs are for an axis along the polarisation, as counted from the fluorite structure. This quantity wasn't checked against measurements in HfO2 or ZrO2."], "members": [{"member": "n = 0 (Hf32O64)", "r²SCAN+rVV10": -1.06, "r²SCAN": -1.33, "PBEsol": -0.92, "LDA": -0.6}, {"member": "n = 2 (Hf30Si2O64)", "note": "In r²SCAN+rVV10 and PBEsol the polar cell lies 26 to 27% of the way from the pure phase to the monoclinic phase, so its piezoelectric constants can be far from an undistorted one's.", "r²SCAN+rVV10": -0.27, "PBEsol": 0.98, "LDA": -0.12}], "agreement": {"margin": 0.05, "all methods": {"on_each_member's_sign": {"agree": 1, "disagree": 1}, "on_each_pair's_order": {"agree": 1, "disagree": 0}}, "PBEsol against r²SCAN+rVV10": {"on_each_member's_sign": {"agree": 1, "disagree": 1}, "on_each_pair's_order": {"agree": 1, "disagree": 0}, "mean_difference": 0.695, "mean_absolute_difference_as_percent_of_the_mean_size": 104.5, "mean_absolute_difference_in_changes_between_members_as_percent_of_their_mean_size": 140.5}, "LDA against r²SCAN+rVV10": {"on_each_member's_sign": {"agree": 2, "disagree": 0}, "on_each_pair's_order": {"agree": 1, "disagree": 0}, "mean_difference": 0.305, "mean_absolute_difference_as_percent_of_the_mean_size": 45.9, "mean_absolute_difference_in_changes_between_members_as_percent_of_their_mean_size": 39.2}}}]}